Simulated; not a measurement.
{"formula": "Rb2K3AgP2", "space_group": "P6_3/mmc", "property": "refractive index and optical absorption", "method": {"name": "r²SCAN+rVV10 by independent particles, moved to HSE06's gap, without excitons, local fields, phonons or spin–orbit coupling", "program": "dft", "known_error": "In our tests on 54 crystals with direct gaps over 1.2 eV, it missed the refractive index measured below the gap by 3% on average, while Abbe numbers were about a quarter too high, and absorption near the edge was often only half the measured."}, "notes": ["The onsets share the error of HSE06's gap. In our tests on 80 compounds of Cu or Ag, HSE06 missed the measured gap by 0.35 eV on average, and was usually too narrow."], "caution": "The crystal's structure or ground state is in some doubt; see the notes after the results.", "values": {"refractive_index_at_long_wavelengths": 2.39, "electronic_permittivity": 5.7, "refractive_index_at_589_nm": 3.15, "refractive_index_at_589_nm_by_polarisation": {"across c": 2.65, "along c": 3.98}, "birefringence_at_long_wavelengths": 0.465, "birefringence_at_589_nm": 1.334, "abbe_number": null, "onset_of_direct_absorption_at_1_per_μm_eV": 1.76, "onset_above_band_gap_eV": 0.76, "onset_of_direct_absorption_at_10_per_μm_eV": 2.13, "direct_absorption_at_589_nm_per_μm": 8.6, "efficiency_of_an_ideal_solar_cell_0.5_μm_thick_by_direct_absorption_percent": 16.5}, "structure": {"cell": {"a": 5.787, "c": 18.66}, "sites": [["Rb", "4e", 0, 0, 0.1419], ["K", "2c", "1/3", "2/3", 0.25], ["K", "4f", "1/3", "2/3", 0.0495], ["Ag", "2d", "1/3", "2/3", 0.75], ["P", "4f", "1/3", "2/3", 0.6209]], "relaxed_in": "r²SCAN+rVV10", "starting_structure": "a calculated one, made by putting other elements into a structure from the Materials Project or the Crystallography Open Database and relaxing it with the learned potential PET-OMat"}, "ground_state": {"method": "r²SCAN+rVV10", "program": "dft", "energy_above_hull_meV_per_atom": 25, "magnetic_order": "none"}, "notes_on_the_results": {"notes": ["Every transition is moved up by 0.37 eV, which makes the least direct gap 1.21 eV, as in HSE06. The band gap in HSE06 is 1.00 eV, and without phonons nothing is absorbed between the two.", "The transition across r²SCAN+rVV10's least direct gap, at Γ, is forbidden or nearly so: its Kane energy 2|p|²/m is under 0.01 eV. The first transition at that point whose mean Kane energy is 1 eV or more lies 0.60 eV higher.", "Direct absorption that is under 1 per μm, but can still matter in a thick piece, begins at the least direct gap of 1.21 eV.", "Up to 8 eV, the mean ε₂, smoothed by 0.1 eV, has peaks of 7.1 at 3.0 eV and 8.5 at 4.2 eV.", "Light of 589 nm lies above the direct gap, so the index there is the real part of a complex one, which we haven't tested and which can change fast with the wavelength. The mean index doesn't rise from 656 nm to 486, where it is 2.98 and 2.77, so it has no Abbe number.", "Sunlight (AM1.5G) offers 48.0 mA/cm² above the band gap of 1.00 eV, of which a film 500 nm thick on a mirror, with no reflection at its front, absorbs 25.7 by direct transitions. With only the radiative loss of a perfect absorber with that gap, a film's efficiency would be 16.5%.", "The remaining notes are on the crystal's structure and ground state.", "At its size, the gap in r²SCAN+rVV10 is typically 20 to 40% too narrow, by our tests, and can be under half the real one."]}, "run_times": {"this_property": ["HSE06 single point with band energies (16 atoms, 50 k-points, bands at 4 k-points): 37 s on 32 vCPUs (Intel Xeon).", "r²SCAN+rVV10 single point with independent-particle optics (16 atoms, 72 k-points, 167 bands, k·p interpolation between the k-points): 3.2 min on 4 vCPUs (Intel Xeon).", "r²SCAN+rVV10 single point with independent-particle optics (16 atoms, 72 k-points, 1 k-point for the optics, 27 empty bands): 83 s on 4 vCPUs (Intel Xeon).", "Together these used 38 vCPU-minutes."]}}